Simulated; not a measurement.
{"formula": "SrAg2P2", "space_group": "I4/mmm", "property": "Bader charges", "method": {"name": "r²SCAN, with Bader's analysis of the density", "program": "our DFT code", "known_error": "In our tests on over 100 crystals, our DFT code's and VASP's mean charges of an element differed by 0.01 e in the median, and by about 0.3 e at most, in perchlorates, where our DFT code's match a calculation with all the electrons."}, "notes": ["A Bader charge is not an oxidation state: in a salt it's usually smaller, and in an alloy it also counts how the atoms share the space.", "Our own script averages the atoms' charges, and gives any maximum of the density on a bond between two like atoms of a non-metal or metalloid to those atoms.", "Electrons between the atoms, as in an electride, count as an atom's unless the density has a maximum there."], "structure": {"cell": {"a": 4.326, "c": 10.758}, "sites": [["Sr", "2a", 0, 0, 0], ["Ag", "4d", 0, 0.5, 0.25], ["P", "4e", 0, 0, 0.3938]], "relaxed_in": "r²SCAN", "starting_structure": "a calculated one from the Alexandria database"}, "values": {"mean_charges_e": {"Sr": 1.46, "Ag": 0.04, "P": -0.77}, "mean_basin_volumes_Å3": {"Sr": 18.3, "Ag": 19.3, "P": 21.9}}, "ground_state": {"method": "r²SCAN", "program": "our DFT code", "energy_above_hull_meV_per_atom": 71, "magnetic_order": "none"}, "run_times": {"this_property": ["Our DFT code, r²SCAN single point with Bader charges (5 atoms, 864 k-points): 12 s on 4 vCPUs (AMD EPYC)."]}}